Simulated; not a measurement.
{"title": "First ligand exchange, on GaAs(110), with one OH on each top Ga and one H on each top As: Ti(NMe₂)₄ binds at O–H and loses NMe₂ as HNMe₂", "sort": "first ligand exchange", "process": "Steps of this sort occur in a precursor's half-cycle of atomic layer deposition. These molecules and this surface are one of many combinations that were calculated for comparison, and need not be a working process.", "equation": "O–H* + Ti(NMe₂)₄ → O–Ti(NMe₂)₃* + HNMe₂", "notation": "A star marks what is bound to the surface. NMe₂ is dimethylamido.", "surface": "GaAs(110), with one OH on each top Ga and one H on each top As", "molecules": ["Ti(NMe₂)₄, tetrakis(dimethylamido)titanium (TDMAT)", "HNMe₂, dimethylamine"], "series": [{"series": "on several surfaces: Ti(NMe₂)₄ binds at X–H and loses NMe₂ as HNMe₂", "what_changes": "the surface", "here": "GaAs(110), with one OH on each top Ga and one H on each top As"}, {"series": "on GaAs(110), with one OH on each top Ga and one H on each top As: M(NMe₂)₄ binds at O–H and loses NMe₂ as HNMe₂", "what_changes": "the central atom M", "here": "Ti"}, {"series": "on GaAs(110), with one OH on each top Ga and one H on each top As: TiL₄ binds at O–H and loses L as HL", "what_changes": "the ligand L", "here": "NMe₂"}], "method": {"slab": "The slab was cut from the bulk crystal, with 5 atomic layers and the same ending on its back. That and the lowest 2 atomic layers are held. The best arrangements from annealing with the learned potential PET-MAD-S were at most 0.01 eV lower in DFT. The cell has r²SCAN+rVV10's own lattice constants. For this record DFT relaxed all but the 42 held atoms of the slab's 96 (Ga₃₀As₃₀H₂₄O₁₂), in a periodic cell of 11.98 by 11.30 Å at 90° (1.35 nm²) that is 30 Å high.", "dft": "Plane-wave PAW DFT in our DFT code, with a cutoff of 540 eV (around which the plane waves fade out), a 2×2 mesh of k-points shifted from Γ by 0.5 and 0.5 of a step, Gaussian smearing of 0.01 eV and a dipole correction. Each gas is one molecule in a box, at the same cutoff. Structures were converged on r²SCAN+rVV10's own forces, to 0.03 eV/Å unless a doubt says otherwise, by our optimiser, in which a learned potential only chooses the next point. Each energy is then a single point with a search for lower electronic states, magnetic ones included. The values in HSE06-D3(BJ), rev-vdW-DF2, RPBE and ωB97M-V are such single points on r²SCAN+rVV10's structures, and not those methods' own minima or saddles. RPBE has no dispersion term, so can put a state that dispersion binds, as it does a large adsorbed molecule, far too high.", "search": "Paths were searched with the potential PET-MAD (PET-MAD-S 1.6, learned from r²SCAN without spin), with D3(BJ) added. From 4 choices of reacting atoms it relaxed 224 poses with the bonds half made, tried to climb from 32 of them to saddles, and drove the bonds from 20 other starts, and found 39 paths, repeats included. The choices were of these sorts: at an OH bonded to one Ga, with that group's own hydrogen; at an OH bonded to one Ga, with that group's own hydrogen, from a start that also touches an OH bonded to one Ga. A second learned potential made 182 further searches for saddles and relaxed 200 poses of the adsorbed gas. The path that is given began as the second potential's proposal. 7 of the lowest paths were then tried in DFT. The record gives one that runs downhill from the gas if there is one, and otherwise the lowest, preferring those without side reactions. Each saddle has a negative curvature in DFT, and was followed down on both sides. A lower path, or another reaction altogether, may exist. Any barrier between the gas and the path's start wasn't searched for in DFT.", "zero_point_terms": "They are harmonic, from the vibrations of 19 atoms at and around the reacting bonds, with all the others held. Each is for r²SCAN+rVV10's own states, and needn't suit a method whose value is between others. None is given for a value whose free molecule isn't wholly among those atoms.", "warnings": "The optimiser's points go through the program's interface for dynamics, which can warn of a trajectory's energy whenever the search jumps to an unrelated structure. A real change of electronic state at a given structure shows against its single point, and is then listed as a doubt."}, "known_errors": ["This sort of step missed our check against measurements. Against 4 measured apparent activation energies, of silanes with silica's OH and of water with Al–CH₃, with zero-point terms added, r²SCAN+rVV10 was off by 0.27 eV on average (31% of their mean size), and too low in 2. On the same structures the error was 0.26 eV (30%) in HSE06-D3(BJ), 0.28 eV (33%) in rev-vdW-DF2, 0.48 eV (56%) in RPBE. Of 5 differences over 0.3 eV between those cases, r²SCAN+rVV10 had the right sign in 3, and was off by 0.45 eV (55%) on average. One reference was measured in supercritical CO₂, and one is our slope through two measured rates. No barrier of a metal precursor, or on a nitride, was checked. As a rough test of energies, one molecule's ligand exchanges in r²SCAN+rVV10 released this share of a whole cycle's measured heat, which includes the film's condensation: 72% for Al₂O₃.", "In 97 random steps of this kind, searched with one potential, a second search with twice the tries found a path more than 0.1 eV lower, or one with no barrier, in 16, where barriers averaged 0.9 eV. Three slower ones hadn't ended, and neither search can find a mechanism that wasn't among its routes.", "On our structures, mostly of non-metals, VASP's single points repeated 133 of r²SCAN+rVV10's barriers to 0.008 eV on average (1% of their mean size), and 159 reaction energies to 0.012 eV (1%). A finer k-mesh moved such values by under 0.01 eV on average (under 1%), and by 0.17 eV at most.", "Energies are electronic ones, extrapolated to no smearing, with no zero-point, thermal or entropy terms and no spin–orbit coupling. They hold for this slab and coverage, and the slab's size wasn't varied for this case."], "doubts": ["Some of these results are doubtful; see the notes after them."], "reacting_bonds": {"site_and_mechanism": "at an OH bonded to one Ga, with that group's own hydrogen, from a start that also touches an OH bonded to one Ga (as the search began, since a pair that it drew together doesn't meet on the path)", "bonds_to_form": ["H66–N108", "Ti97–O65"], "bonds_to_break": ["O65–H66"], "pairs_that_the_search_drew_together": ["Ti97–O61"], "bonds_free_to_break_or_stay": ["Ti97–N108"]}, "outcome": "One saddle was found on the path.", "values": [{"quantity": "barrier", "definition": "The energy of the saddle less that of the adsorbed complex. The path itself starts 0.23 eV above the latter, and no barrier between those two was calculated.", "eV": {"r²SCAN+rVV10": 0.24, "HSE06-D3(BJ)": 0.28, "rev-vdW-DF2": 0.23, "RPBE": 0.65, "ωB97M-V": 0.37}, "agreement": "The slab's 4 methods with dispersion span 0.14 eV, or 58% of r²SCAN+rVV10's value.", "zero_point_term_to_add_eV": {"r²SCAN+rVV10": -0.07}}, {"quantity": "saddle's energy from the gas", "definition": "The energy of the saddle less that of the reactants apart. It's negative where the saddle lies below the gas's level.", "eV": {"r²SCAN+rVV10": -0.79, "HSE06-D3(BJ)": -0.78, "rev-vdW-DF2": -0.64, "RPBE": 1.2, "ωB97M-V": -0.66}, "agreement": "The slab's 4 methods with dispersion agree on the sign, and span 0.15 eV, or 19% of r²SCAN+rVV10's value. RPBE, without dispersion, has the opposite sign to r²SCAN+rVV10."}, {"quantity": "reverse barrier", "definition": "The energy of the saddle less that of the path's end.", "eV": {"r²SCAN+rVV10": 0.75, "HSE06-D3(BJ)": 0.72, "rev-vdW-DF2": 0.67, "RPBE": 0.58, "ωB97M-V": 0.87}, "agreement": "The slab's 4 methods with dispersion span 0.20 eV, or 27% of r²SCAN+rVV10's value.", "zero_point_term_to_add_eV": {"r²SCAN+rVV10": -0.15}}, {"quantity": "largest rise", "definition": "Each method's own largest rise from one state to a later one, between the reactants and the products, among the states that it calculated. In r²SCAN+rVV10 it's from the path's end to the products apart.", "eV": {"r²SCAN+rVV10": 0.26, "HSE06-D3(BJ)": 0.28, "rev-vdW-DF2": 0.23, "RPBE": 1.2, "ωB97M-V": 0.37}, "agreement": "The slab's 4 methods with dispersion span 0.14 eV, or 54% of r²SCAN+rVV10's value.", "zero_point_term_to_add_eV": {"r²SCAN+rVV10": -0.09}}, {"quantity": "adsorption energy", "definition": "The energy of the adsorbed complex less that of the reactants apart. It's negative where the gas binds, before it reacts. Only places near the reacting sites were searched.", "eV": {"r²SCAN+rVV10": -1.03, "HSE06-D3(BJ)": -1.06, "rev-vdW-DF2": -0.87, "RPBE": 0.54, "ωB97M-V": -1.03}, "agreement": "The slab's 4 methods with dispersion agree on the sign, and span 0.19 eV, or 18% of r²SCAN+rVV10's value. RPBE, without dispersion, has the opposite sign to r²SCAN+rVV10."}, {"quantity": "reaction energy", "definition": "The energy of the products apart less that of the reactants apart. It's negative where the step releases energy. The surface after was relaxed from this path's end, and may not be in its lowest form.", "eV": {"r²SCAN+rVV10": -1.29, "HSE06-D3(BJ)": -1.41, "rev-vdW-DF2": -1.15, "RPBE": -0.3, "ωB97M-V": -1.35}, "agreement": "The slab's 4 methods with dispersion agree on the sign, and span 0.26 eV, or 20% of r²SCAN+rVV10's value. RPBE, without dispersion, has the same sign as r²SCAN+rVV10."}, {"quantity": "reaction energy to the lowest product found", "definition": "The same equation's energy, to the lowest product of a separate search over sites and conformers, which a learned potential proposed and DFT relaxed. No path to that product was calculated. This case's series take this value. Its route or site, before it relaxed: at an OH bonded to one Ga, with that group's own hydrogen, from a start that also touches an OH bonded to one Ga. In it O61 is bonded to H62, Ga49 and Ti97; O65 is bonded to Ti97 and Ga51; Ti97 is bonded to O65, N126, N108, O61 and N117.", "eV": {"r²SCAN+rVV10": -1.82, "HSE06-D3(BJ)": -1.79, "rev-vdW-DF2": -1.65, "RPBE": -0.29, "ωB97M-V": -1.85}, "agreement": "The slab's 4 methods with dispersion agree on the sign, and span 0.20 eV, or 11% of r²SCAN+rVV10's value. RPBE, without dispersion, has the same sign as r²SCAN+rVV10."}, {"quantity": "reaction energy before anything leaves", "definition": "The energy of the path's end less that of the reactants apart.", "eV": {"r²SCAN+rVV10": -1.55, "HSE06-D3(BJ)": -1.5, "rev-vdW-DF2": -1.31, "RPBE": 0.62, "ωB97M-V": -1.54}, "agreement": "The slab's 4 methods with dispersion agree on the sign, and span 0.24 eV, or 15% of r²SCAN+rVV10's value. RPBE, without dispersion, has the opposite sign to r²SCAN+rVV10."}, {"quantity": "desorption energy of what leaves", "definition": "The energy of the products apart less that of the path's end. It includes the surface's relaxation afterwards, and no barrier to it was searched for.", "eV": {"r²SCAN+rVV10": 0.26, "HSE06-D3(BJ)": 0.09, "rev-vdW-DF2": 0.16, "RPBE": -0.92, "ωB97M-V": 0.19}, "agreement": "The slab's 4 methods with dispersion agree on the sign, and span 0.17 eV, or 65% of r²SCAN+rVV10's value. RPBE, without dispersion, has the opposite sign to r²SCAN+rVV10.", "zero_point_term_to_add_eV": {"r²SCAN+rVV10": -0.09}}], "rate_constants": {"about": "log₁₀ of rates in s⁻¹ over one saddle at one site, by harmonic transition-state theory. Each takes its method's energies, and r²SCAN+rVV10's quantum vibrations of the atoms that the zero-point terms cover, with those under 50 cm⁻¹ raised to that. The spread is that of the methods with dispersion. It isn't the whole error, since tunnelling, other paths, anharmonic motion and the other atoms' entropy are left out. None is given where a barrier is too low for the theory, or from a molecule that the method binds by under 3kT. They haven't been checked against measurements, and aren't rates of growth or etching.", "tables": [{"of": "From the adsorbed complex over the saddle. The molecule can desorb instead, so this doesn't rank gases by how readily they react.", "rates": [{"celsius": 100, "log10_per_second": {"r²SCAN+rVV10": 10.1, "HSE06-D3(BJ)": 9.6, "rev-vdW-DF2": 10.2, "RPBE": null, "ωB97M-V": 8.3}, "spread_in_decades": 1.9}, {"celsius": 200, "log10_per_second": {"r²SCAN+rVV10": 10.6, "HSE06-D3(BJ)": 10.1, "rev-vdW-DF2": 10.6, "RPBE": null, "ωB97M-V": 9.2}, "spread_in_decades": 1.4}, {"celsius": 300, "log10_per_second": {"r²SCAN+rVV10": 10.9, "HSE06-D3(BJ)": 10.5, "rev-vdW-DF2": 10.9, "RPBE": null, "ωB97M-V": 9.7}, "spread_in_decades": 1.2}, {"celsius": 400, "log10_per_second": {"r²SCAN+rVV10": 11.1, "HSE06-D3(BJ)": 10.8, "rev-vdW-DF2": 11.1, "RPBE": null, "ωB97M-V": 10.1}, "spread_in_decades": 1.0}]}, {"of": "Backwards from the path's end over the saddle. The molecule can desorb instead, so this doesn't rank gases by how readily they react.", "rates": [{"celsius": 100, "log10_per_second": {"r²SCAN+rVV10": 4.2, "HSE06-D3(BJ)": null, "rev-vdW-DF2": null, "RPBE": null, "ωB97M-V": 2.7}}, {"celsius": 200, "log10_per_second": {"r²SCAN+rVV10": 6.0, "HSE06-D3(BJ)": null, "rev-vdW-DF2": null, "RPBE": null, "ωB97M-V": null}}, {"celsius": 300, "log10_per_second": {"r²SCAN+rVV10": 7.1, "HSE06-D3(BJ)": null, "rev-vdW-DF2": null, "RPBE": null, "ωB97M-V": null}}, {"celsius": 400, "log10_per_second": {"r²SCAN+rVV10": 7.9, "HSE06-D3(BJ)": null, "rev-vdW-DF2": null, "RPBE": null, "ωB97M-V": null}}]}]}, "states": {"about": "All of these are r²SCAN+rVV10's, unless a key names another method. An atom's number is its place in the cell, and a bonded neighbour is any atom within about 1.3 times the sum of the covalent radii, which at a saddle can be a mere contact. Energies count from the surface before the step, with any arriving gas far away. An imaginary wavenumber is from DFT's curvature along a direction that the optimiser's model gave, so its size is a lower limit. Stiff vibrations are the harmonic ones above 1300 cm⁻¹, of the atoms around the reacting bonds alone. A slab's gap and edges are those of the whole thin slab at its k-points, surface states and underside included, so they aren't the material's own. Those points omit Γ, so they can overstate even the slab's gap, and serve only to compare states. Where a molecule has no bound empty level, its LUMO is a state of its box. The dipole is the whole cell's, and is positive where its positive end is on top.", "in_order": [{"state": "the surface before the step", "is": "a minimum", "lengths_Å": {"O65–H66": 0.96}, "stiff_vibrations_per_cm": [3811, 3814], "bonded_neighbours_Å": {"O61": "H62 0.96, Ga49 1.81", "O65": "H66 0.96, Ga51 1.81", "H66": "O65 0.96"}, "bader_charges_e": {"O61": -1.22, "O65": -1.22, "H66": 0.57}, "gap_eV": {"r²SCAN+rVV10": 2.64, "HSE06-D3(BJ)": 3.11}, "band_edges_from_the_vacuum_eV": {"r²SCAN+rVV10": {"highest_filled": -5.56, "lowest_empty": -2.92}, "HSE06-D3(BJ)": {"highest_filled": -5.82, "lowest_empty": -2.71}}, "dipole_e_Å": 0.0}, {"state": "the arriving gas", "is": "a molecule of TiC₈H₂₄N₄", "lengths_Å": {"Ti97–N108": 1.91}, "bonded_neighbours_Å": {"Ti97": "N108 1.91, N117 1.91, N126 1.91, N99 1.91", "N108": "C107 1.44, C109 1.45, Ti97 1.91"}, "bader_charges_e": {"Ti97": 2.07, "N108": -1.22}, "homo_lumo_gap_eV": {"r²SCAN+rVV10": 3.46, "HSE06-D3(BJ)": 4.55}}, {"state": "the adsorbed complex", "is": "a minimum off the path, the lowest that was found with the gas whole, which may lie at another site", "energy_eV": -1.03, "lengths_Å": {"Ti97–N108": 1.93, "N117–H66": 1.93, "N108–H62": 2.05}, "bonded_neighbours_Å": {"H62": "O61 0.98", "H66": "O65 0.98", "Ti97": "N99 1.89, N126 1.92, N108 1.93, N117 1.94", "N108": "C107 1.45, C109 1.46, Ti97 1.93", "N117": "C116 1.45, C118 1.46, Ti97 1.94"}, "bader_charges_e": {"H62": 0.59, "H66": 0.58, "Ti97": 2.06, "N108": -1.22, "N117": -1.22, "sum over the atoms from the gas": 0.06}, "gap_eV": {"r²SCAN+rVV10": 2.4, "HSE06-D3(BJ)": 3.11}, "dipole_e_Å": 0.41}, {"state": "the path's start", "is": "a minimum", "energy_eV": -0.8, "lengths_Å": {"H66–N108": 1.71, "Ti97–O65": 2.39, "O65–H66": 1.01, "Ti97–O61": 4.12, "Ti97–N108": 2.03}}, {"state": "the saddle", "is": "a saddle", "energy_eV": -0.79, "lengths_Å": {"H66–N108": 1.47, "Ti97–O65": 2.27, "O65–H66": 1.08, "Ti97–O61": 4.08, "Ti97–N108": 2.09}, "angles_deg": {"O65–H66–N108": 142, "Ti97–N108–H66": 75, "H66–O65–Ti97": 74, "N108–Ti97–O65": 67}, "imaginary_wavenumber_per_cm": 168, "bonded_neighbours_Å": {"O61": "H62 0.98, Ga49 1.81", "O65": "H66 1.08, Ga51 1.82, Ti97 2.27", "H66": "O65 1.08", "Ti97": "N126 1.91, N99 1.93, N117 1.95, N108 2.09, O65 2.27", "N108": "C107 1.45, C109 1.45, Ti97 2.09"}, "bader_charges_e": {"O61": -1.26, "O65": -1.3, "H66": 0.58, "Ti97": 2.09, "N108": -1.2}, "gap_eV": {"r²SCAN+rVV10": 1.93, "HSE06-D3(BJ)": 2.71}, "dipole_e_Å": 0.19}, {"state": "the path's end", "is": "a minimum", "energy_eV": -1.55, "lengths_Å": {"H66–N108": 1.02, "Ti97–O65": 1.95, "O65–H66": 2.28, "Ti97–O61": 4.21, "Ti97–N108": 2.26}, "bonded_neighbours_Å": {"O61": "H62 0.97, Ga49 1.82", "O65": "Ga51 1.77, Ti97 1.95", "H66": "N108 1.02", "Ti97": "N126 1.91, N117 1.95, N99 2.00, N108 2.26, O65 1.95", "N108": "H66 1.02, C109 1.47, C107 1.47, Ti97 2.26"}, "bader_charges_e": {"O61": -1.24, "O65": -1.26, "H66": 0.43, "Ti97": 2.13, "N108": -1.1}, "gap_eV": {"r²SCAN+rVV10": 1.82, "HSE06-D3(BJ)": 2.56}, "dipole_e_Å": 0.23}, {"state": "the surface after the step", "is": "a minimum", "lengths_Å": {"Ti97–O65": 1.82, "Ti97–O61": 3.9}, "stiff_vibrations_per_cm": [3564], "bonded_neighbours_Å": {"O61": "H62 0.97, Ga49 1.82", "O65": "Ga51 1.80, Ti97 1.82", "Ti97": "O65 1.82, N99 1.89, N126 1.92, N117 1.95"}, "bader_charges_e": {"O61": -1.25, "O65": -1.24, "Ti97": 2.12}, "gap_eV": {"r²SCAN+rVV10": 2.26, "HSE06-D3(BJ)": 3.06}, "band_edges_from_the_vacuum_eV": {"r²SCAN+rVV10": {"highest_filled": -4.93, "lowest_empty": -2.67}, "HSE06-D3(BJ)": {"highest_filled": -5.54, "lowest_empty": -2.48}}, "dipole_e_Å": 0.2}, {"state": "the leaving gas", "is": "a molecule of C₂H₇N", "lengths_Å": {"H66–N108": 1.01}, "bonded_neighbours_Å": {"H66": "N108 1.01", "N108": "H66 1.01, C107 1.45, C109 1.45"}, "bader_charges_e": {"H66": 0.34, "N108": -1.03}, "homo_lumo_gap_eV": {"r²SCAN+rVV10": 5.15, "HSE06-D3(BJ)": 5.61}}]}, "structures": {"about": "Positions in Å of the reacting groups and the atoms that hold them, with the vacuum along +z. The slab is periodic in its plane, so two bonded atoms may be printed a cell apart. The minima and saddles are r²SCAN+rVV10's.", "the path's start": "Ga49 3.96 11.23 16.07; Ga51 7.92 11.21 16.10; O61 3.64 10.14 17.46; H62 4.39 10.00 18.08; O65 7.65 10.09 17.52; H66 8.46 9.81 18.05; Ti97 7.01 10.31 19.82; C98 6.93 9.19 22.51; N99 7.05 10.42 21.75; C100 7.48 11.51 22.59; H101 7.89 8.90 22.97; H102 6.20 9.30 23.33; H103 6.60 8.36 21.88; H104 6.75 11.70 23.39; H105 7.59 12.42 22.01; H106 8.44 11.30 23.08; C107 8.86 7.91 19.64; N108 8.81 9.36 19.66; C109 9.87 9.89 20.50; H110 8.18 7.50 18.88; H111 9.87 7.56 19.39; H112 8.59 7.46 20.61; H113 9.79 10.97 20.60; H114 10.85 9.67 20.05; H115 9.85 9.46 21.51; C116 5.24 7.91 19.47; N117 5.32 9.34 19.71; C118 4.20 9.75 20.55; H119 6.14 7.54 18.98; H120 4.39 7.66 18.83; H121 5.12 7.35 20.41; H122 4.25 10.81 20.79; H123 3.24 9.56 20.04; H124 4.19 9.19 21.50; C125 8.13 12.93 19.27; N126 6.92 12.20 19.56; C127 5.82 13.07 19.92; H128 8.94 12.25 19.01; H129 7.98 13.63 18.44; H130 8.46 13.53 20.14; H131 4.88 12.52 19.97; H132 5.99 13.56 20.89; H133 5.70 13.87 19.17", "the saddle": "Ga49 3.95 11.24 16.06; Ga51 7.92 11.20 16.13; O61 3.60 10.17 17.47; H62 4.35 10.00 18.08; O65 7.67 10.09 17.55; H66 8.48 9.69 18.14; Ti97 7.01 10.27 19.71; C98 7.04 9.14 22.41; N99 7.14 10.35 21.64; C100 7.62 11.44 22.47; H101 8.01 8.82 22.82; H102 6.36 9.26 23.27; H103 6.65 8.31 21.81; H104 6.94 11.62 23.32; H105 7.70 12.36 21.89; H106 8.61 11.22 22.89; C107 8.82 7.80 19.61; N108 8.82 9.25 19.50; C109 9.93 9.81 20.26; H110 8.12 7.35 18.90; H111 9.82 7.40 19.37; H112 8.57 7.44 20.62; H113 9.89 10.91 20.25; H114 10.89 9.52 19.82; H115 9.91 9.49 21.31; C116 5.21 7.89 19.42; N117 5.31 9.31 19.68; C118 4.23 9.72 20.57; H119 6.09 7.51 18.91; H120 4.33 7.66 18.79; H121 5.10 7.32 20.36; H122 4.32 10.77 20.85; H123 3.25 9.57 20.09; H124 4.24 9.13 21.50; C125 8.06 12.93 19.22; N126 6.86 12.16 19.49; C127 5.76 13.01 19.90; H128 8.88 12.27 18.93; H129 7.89 13.64 18.40; H130 8.39 13.52 20.09; H131 4.82 12.45 19.90; H132 5.92 13.44 20.90; H133 5.64 13.85 19.20", "the path's end": "Ga49 4.00 11.22 16.06; Ga51 8.00 11.16 16.19; O61 3.80 10.15 17.52; H62 4.64 9.85 17.89; O65 8.11 10.12 17.62; H66 10.09 10.27 18.74; Ti97 7.52 10.29 19.48; C98 7.68 9.18 22.30; N99 7.50 10.35 21.48; C100 7.54 11.52 22.32; H101 8.64 9.20 22.85; H102 6.90 9.11 23.08; H103 7.65 8.27 21.71; H104 6.72 11.50 23.07; H105 7.43 12.44 21.74; H106 8.47 11.60 22.90; C107 10.16 8.67 19.94; N108 9.76 10.06 19.68; C109 10.44 10.97 20.61; H110 9.67 8.01 19.23; H111 11.24 8.56 19.84; H112 9.86 8.39 20.95; H113 10.13 12.00 20.44; H114 11.53 10.90 20.49; H115 10.18 10.69 21.63; C116 6.89 7.44 19.17; N117 6.33 8.75 19.46; C118 5.16 8.63 20.31; H119 7.69 7.52 18.43; H120 6.13 6.75 18.78; H121 7.30 6.96 20.07; H122 4.81 9.62 20.61; H123 4.35 8.12 19.77; H124 5.37 8.05 21.22; C125 7.70 13.09 19.18; N126 6.74 12.03 19.34; C127 5.45 12.49 19.79; H128 8.67 12.69 18.86; H129 7.40 13.83 18.42; H130 7.87 13.65 20.11; H131 4.74 11.66 19.84; H132 5.50 12.97 20.77; H133 5.03 13.23 19.09"}, "notes_on_the_results": {"doubts": ["This path's product lies 0.5 eV above the lowest that was found in r²SCAN+rVV10, so the rise to it is this path's alone, and the step's may be far lower."]}, "run_times": ["search for the step's paths with the learned potential PET-MAD and D3(BJ) (133 atoms): 4,967 s on 16 vCPUs (Intel Xeon).", "first guesses at the step's saddles with the learned potential PET-MAD and D3(BJ) (133 atoms): 823 s on 16 vCPUs (AMD EPYC).", "searches for saddles and their ends with a learned potential, and not DFT, 3 runs (133 atoms): 24 to 204 s each on one shared H100.", "turning groups about their bonds, with no energies: 3 s on 4 vCPUs (Intel Xeon).", "relaxations with a learned potential, and not DFT, 2 runs (123 to 133 atoms): 35 to 47 s each on one shared H100.", "checks of the proposed structures with the learned potential PET-MAD and D3(BJ), 2 runs (133 atoms): 76 to 522 s each on 8 vCPUs (AMD EPYC).", "r²SCAN+rVV10 relaxation in our DFT code, with the learned potential PET-MAD choosing the steps, 10 runs (96 to 133 atoms): 51 to 1,045 s each on 16 vCPUs (AMD EPYC, Intel Xeon).", "r²SCAN+rVV10 single point in our DFT code, with a search for lower electronic states, 13 runs (96 to 133 atoms): 150 to 821 s each on 16 vCPUs (AMD EPYC, AMD EPYC 9755, Intel Xeon).", "r²SCAN+rVV10 relaxation of a molecule in our DFT code, with the learned potential PET-MAD choosing the steps (37 atoms): 52 s on 16 vCPUs (AMD EPYC).", "r²SCAN+rVV10 single point of a molecule in our DFT code, with a search for lower electronic states (37 atoms): 44 s on 16 vCPUs (AMD EPYC).", "r²SCAN+rVV10 search for saddles and their ends in our DFT code, with the learned potential PET-MAD choosing the steps (133 atoms): 7,419 s on 16 vCPUs (Intel Xeon).", "search for the lowest product with the learned potential PET-MAD and D3(BJ) (133 atoms): 795 s on 16 vCPUs (AMD EPYC).", "r²SCAN+rVV10 relaxation of a molecule in our DFT code, with the learned potential PET-MAD choosing the steps, 2 runs (10 atoms): 17 to 21 s each on 8 vCPUs (AMD EPYC).", "r²SCAN+rVV10 single point of a molecule in our DFT code, with a search for lower electronic states, 2 runs (10 atoms): 19 to 23 s each on 8 vCPUs (AMD EPYC).", "rev-vdW-DF2 single point in our DFT code, with a search for lower electronic states, 2 runs (96 to 123 atoms): 81 to 142 s each on 16 vCPUs (AMD EPYC).", "RPBE single point in our DFT code, with a search for lower electronic states, 2 runs (96 to 123 atoms): 101 to 115 s each on 16 vCPUs (AMD EPYC).", "HSE06-D3(BJ) single point in our DFT code, with a search for lower electronic states (123 atoms): 33 s on one H100.", "ωB97M-V single point in our DFT code, with a search for lower electronic states (123 atoms): 94 s on one H100.", "rev-vdW-DF2 single point of a molecule in our DFT code, with a search for lower electronic states (37 atoms): 24 s on 16 vCPUs (AMD EPYC).", "RPBE single point of a molecule in our DFT code, with a search for lower electronic states (37 atoms): 13 s on 16 vCPUs (AMD EPYC).", "HSE06-D3(BJ) single point of a molecule in our DFT code, with a search for lower electronic states (37 atoms): 13 s on one H200.", "ωB97M-V single point of a molecule in our DFT code, with a search for lower electronic states (37 atoms): 21 s on one H200.", "rev-vdW-DF2 single point of a molecule in our DFT code, with a search for lower electronic states (10 atoms): 15 s on 8 vCPUs (AMD EPYC).", "RPBE single point of a molecule in our DFT code, with a search for lower electronic states (10 atoms): 8 s on 8 vCPUs (AMD EPYC).", "HSE06-D3(BJ) single point of a molecule in our DFT code, with a search for lower electronic states (10 atoms): 19 s on 8 vCPUs (AMD EPYC).", "ωB97M-V single point of a molecule in our DFT code, with a search for lower electronic states (10 atoms): 45 s on 8 vCPUs (AMD EPYC).", "HSE06-D3(BJ) single point in our DFT code, with a search for lower electronic states (96 atoms): 31 s on one H200.", "ωB97M-V single point in our DFT code, with a search for lower electronic states (96 atoms): 87 s on one H200.", "rev-vdW-DF2 single points on 4 structures in our DFT code, with a search for lower electronic states (133 atoms): 1,275 s on 16 vCPUs (Intel Xeon).", "RPBE single points on 4 structures in our DFT code, with a search for lower electronic states (133 atoms): 873 s on 16 vCPUs (Intel Xeon).", "HSE06-D3(BJ) single points on 4 structures in our DFT code, with a search for lower electronic states (133 atoms): 129 s on one H100.", "ωB97M-V single points on 4 structures in our DFT code, with a search for lower electronic states (133 atoms): 373 s on one H100.", "r²SCAN+rVV10 force constants by finite differences in our DFT code, 6 runs (37 to 133 atoms): 548 to 5,348 s each on 16 vCPUs (AMD EPYC, Intel Xeon).", "r²SCAN+rVV10 force constants by finite differences in our DFT code (10 atoms): 179 s on 8 vCPUs (AMD EPYC)."]}